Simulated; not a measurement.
{"formula": "AgScCr2O8", "space_group": "I-4m2", "property": "spin–orbit splittings at the band edges", "method": {"name": "r²SCAN with spin–orbit coupling", "program": "dft", "known_error": "In our tests on 11 semiconductors with no atom heavier than tellurium, r²SCAN's split-off energies were typically 5% under the measured ones (in Carrier and Wei, arXiv:cond-mat/0403409), while its gaps are usually too narrow, and its spin splittings have had only one test against measurement (Sakano et al., arXiv:1205.3005)."}, "notes": ["The bands, and so the gap, were made self-consistent with spin–orbit coupling, with no atom moved."], "structure": {"cell": {"a": 6.974, "c": 6.085}, "sites": [["Ag", "2a", 0, 0, 0], ["Sc", "2c", 0, 0.5, 0.25], ["Cr", "2b", 0, 0, 0.5], ["Cr", "2d", 0, 0.5, 0.75], ["O", "8i", 0.1965, 0, 0.6505], ["O", "8i", 0.3209, 0, 0.0729]], "relaxed_in": "r²SCAN", "starting_structure": "a calculated one from the Alexandria database"}, "values": {"r²SCAN_gap_without_the_coupling_eV": 0.82, "r²SCAN_gap_with_the_coupling_eV": 0.79, "valence_top_at": "Γ", "conduction_bottom_at": "Γ", "valence_spin_splitting_meV": 0, "valence_spin_splitting_coefficient_α_eV_Å": "under 0.05", "conduction_spin_splitting_meV": 0, "conduction_spin_splitting_coefficient_α_eV_Å": "under 0.05"}, "ground_state": {"method": "r²SCAN", "program": "dft", "energy_above_hull_meV_per_atom": 35, "magnetic_order": "none"}, "notes_on_the_results": {"notes": ["Without the coupling, neither edge is a threefold level that lies clear of the other bands, so no split-off energy is given.", "Spins at the valence edge: the band's two branches lie within 1 meV of each other. Near Γ they have no splitting that is linear in k, or one with a coefficient under 0.05 eV Å.", "Spins at the conduction edge: the band's two branches lie within 1 meV of each other. Near Γ they have no splitting that is linear in k, or one with a coefficient under 0.05 eV Å. The fit gives about 0.010, which is too small to be resolved here.", "The remaining notes are on the crystal's structure and ground state.", "At its size, the gap in r²SCAN is typically 20 to 40% too narrow, by our tests, and can be under half the real one."]}, "run_times": {"this_property": ["r²SCAN+SOC single point with band energies (12 atoms, 5×5×5 k-mesh, with a search for the band edges over many further k-points): 24 s on 16 vCPUs (Intel Xeon)."]}}